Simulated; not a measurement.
{"formula": "Mn3Pt12Sn", "space_group": "P4/mmm", "property": "Bader charges", "method": {"name": "r²SCAN, with Bader's analysis of the density", "program": "our DFT code", "known_error": "In our tests on over 100 crystals, our DFT code's and VASP's mean charges of an element differed by 0.01 e in the median, and by about 0.3 e at most, in perchlorates, where our DFT code's match a calculation with all the electrons."}, "notes": ["Sites are numbered by element in the order of the structure's list, and are given only where an element's atoms differ by 0.05 e or more.", "A Bader charge is not an oxidation state: in a salt it's usually smaller, and in an alloy it also counts how the atoms share the space.", "Our own script averages the atoms' charges, and gives any maximum of the density on a bond between two like atoms of a non-metal or metalloid to those atoms.", "Electrons between the atoms, as in an electride, count as an atom's unless the density has a maximum there.", "The values leave out spin–orbit coupling.", "The remaining notes are on the crystal's structure and ground state.", "r²SCAN can give a metal moments that are too large, or that the real one lacks, and can choose the wrong order."], "values": {"mean_charges_e": {"Mn": 1.13, "Pt": -0.39, "Sn": 1.24}, "charges_of_unlike_sites_e": {"Pt1": -0.36, "Pt2": -0.48, "Pt3": -0.35, "Pt4": -0.38, "Pt5": -0.39}, "mean_basin_volumes_Å3": {"Mn": 9.6, "Pt": 16.9, "Sn": 13.3}}, "structure": {"cell": {"a": 3.943, "c": 15.742}, "sites": [["Mn", "1a", 0, 0, 0], ["Mn", "2g", 0, 0, 0.2454], ["Pt", "1c", 0.5, 0.5, 0], ["Pt", "1d", 0.5, 0.5, 0.5], ["Pt", "2h", 0.5, 0.5, 0.2462], ["Pt", "4i", 0, 0.5, 0.1228], ["Pt", "4i", 0, 0.5, 0.3688], ["Sn", "1b", 0, 0, 0.5]], "relaxed_in": "r²SCAN", "starting_structure": "a calculated one from the Alexandria database"}, "ground_state": {"method": "r²SCAN", "program": "our DFT code", "energy_above_hull_meV_per_atom": 6, "magnetic_order": "ferromagnetic"}, "run_times": {"this_property": ["Our DFT code, r²SCAN single point with Bader charges (16 atoms, 1,152 k-points, spin-polarised): 1.7 min on 16 vCPUs (AMD EPYC)."]}}